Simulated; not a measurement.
{"material": "amorphous In₀.₆Si₀.₄O₁.₇ on 4H-SiC", "family": "amorphous insulators on GaN and silicon carbide", "design": {"channel": "4H-SiC", "host": "In", "guest": "Si", "share": 0.4, "nitrogen": 0}, "what": "one cell of amorphous In₀.₆Si₀.₄O₁.₇", "formula": "In26O73Si17", "method": "Quenched from the melt with the learned potential PET-MAD, which also gave the vibrations, and relaxed with its cell in r²SCAN (our DFT code). The gap with vibrations is from one snapshot, so its difference from the gap at rest is noisy. A gap is at Γ. It passes over one filled level for every 20 anions, and up to as many empty ones that are spread over fewer than ten atoms. The optical permittivity is from r²SCAN in VASP.", "check_against_measurements": {"summary": "Barriers for holes were compared with 18 photoemission values from three groups, mostly of simple oxides on GaN. A change of insulator within one group's values was 0.63 eV off, against 1.03 eV for predicting no change, but among the metal oxides alone it was hardly better than predicting no change. Barriers for electrons failed the same check (1.6 eV off, no better than no change), and oxynitrides, the interface's own dipole and the other properties are unchecked.", "properties": {"barrier for holes": {"bar": "missed, with an error in a change of 0.63 eV, where 0.5 was allowed and predicting no change gives 1.03", "least_change_taken_as_resolved": "0.65 eV"}}, "failed": {"barrier for electrons": "an error in a change of 1.63 eV, against a bar of 0.50 and 1.60 for predicting no change"}}, "known_limit": "Against 12 measured cases on GaN and SiC, ten of this method's conduction edges were within about 0.8 eV, as often high as low. MgO's was about 3 eV too low, and that of an oxide of Al and Ti 1.5 eV too high. So a change in the barrier for electrons between insulators was no better than predicting none.", "caveats": ["By our own rule, a cell is partly crystallised if its cations' strongest Bragg peak is over half a perfect crystal's. Glassy ones have 0.15 to 0.4 of it, and some lie between.", "The hybrid's gaps of these glasses can miss those of real films by about 2 eV either way. Silica's is 9.9 eV against a measured 8.9 (Afanas'ev and Stesmans, 2000), and MgO's barriers on GaN are 2.3 eV for holes and 0.1 for electrons, against a measured 1.2 and 2.8 (Supardan and colleagues, 2019)."], "quench_ps": 14.7, "partly_crystallised": false, "density_g_cm3": 4.828, "optical_permittivity_zz": 3.218, "gap_ev": {"r2scan": 2.199, "hse06": 3.235, "dielectric_dependent_pbe0": 4.548, "dielectric_dependent_pbe0_with_vibrations": 4.43}, "cations": {"In": {"anions_around": 5.308, "median_bond_angstrom": 2.165}, "Si": {"anions_around": 4.0, "median_bond_angstrom": 1.623}}, "largest_force_left_ev_angstrom": 0.047, "structure_from_learned_potential": {"lattice_angstrom": [[11.722, 0.0, 0.0], [0.0, 11.722, 0.0], [0.0, 0.0, 11.722]], "sites_fractional": [["O", 0.3492, 0.4842, 0.1046], ["O", 0.3919, 0.1706, 0.7332], ["O", 0.4093, 0.1133, 0.4787], ["O", 0.922, 0.6712, 0.002], ["O", 0.854, 0.0671, 0.3945], ["O", 0.8813, 0.0535, 0.6232], ["O", 0.7891, 0.5383, 0.8297], ["Si", 0.8039, 0.6083, 0.5025], ["O", 0.4772, 0.5259, 0.4908], ["O", 0.7643, 0.834, 0.1857], ["O", 0.2332, 0.4239, 0.934], ["O", 0.7679, 0.5505, 0.3769], ["O", 0.336, 0.8567, 0.8598], ["O", 0.4068, 0.8885, 0.0756], ["In", 0.0487, 0.2912, 0.4046], ["O", 0.2016, 0.6885, 0.9235], ["Si", 0.6091, 0.6986, 0.6505], ["In", 0.3846, 0.5544, 0.6352], ["O", 0.6088, 0.5102, 0.2358], ["O", 0.5285, 0.7261, 0.2138], ["O", 0.311, 0.6834, 0.729], ["Si", 0.2565, 0.1504, 0.7437], ["Si", 0.2618, 0.1638, 0.1656], ["In", 0.0218, 0.7751, 0.3936], ["Si", 0.4234, 0.1979, 0.3684], ["O", 0.6338, 0.3797, 0.4265], ["In", 0.6735, 0.4298, 0.6983], ["O", 0.0366, 0.8847, 0.2462], ["O", 0.8804, 0.8312, 0.8254], ["In", 0.475, 0.8917, 0.2747], ["In", 0.77, 0.7082, 0.8868], ["In", 0.6928, 0.454, 0.9724], ["O", 0.9112, 0.6899, 0.4916], ["O", 0.145, 0.8757, 0.7494], ["Si", 0.8437, 0.1355, 0.519], ["O", 0.5893, 0.3881, 0.8468], ["In", 0.7083, 0.6647, 0.2078], ["O", 0.0588, 0.5163, 0.11], ["O", 0.4156, 0.3252, 0.419], ["O", 0.5132, 0.0529, 0.9373], ["Si", 0.8958, 0.9504, 0.8849], ["O", 0.9147, 0.2533, 0.5112], ["In", 0.5452, 0.1487, 0.6068], ["O", 0.1028, 0.1125, 0.4091], ["O", 0.5388, 0.3343, 0.6107], ["In", 0.2269, 0.8748, 0.1517], ["O", 0.6513, 0.8574, 0.964], ["O", 0.1487, 0.0813, 0.1497], ["O", 0.9517, 0.217, 0.9713], ["Si", 0.4627, 0.0163, 0.0593], ["In", 0.0775, 0.0987, 0.98], ["In", 0.7094, 0.1648, 0.322], ["In", 0.2172, 0.7758, 0.6107], ["O", 0.7629, 0.3347, 0.2667], ["O", 0.2958, 0.5094, 0.3364], ["O", 0.1955, 0.0919, 0.6335], ["O", 0.6338, 0.1448, 0.7669], ["Si", 0.2039, 0.3992, 0.7972], ["O", 0.6672, 0.629, 0.0261], ["O", 0.6967, 0.6856, 0.5445], ["In", 0.9887, 0.0686, 0.2744], ["In", 0.7289, 0.9781, 0.0827], ["O", 0.4302, 0.6573, 0.9196], ["O", 0.3615, 0.0999, 0.0964], ["O", 0.2373, 0.6173, 0.5305], ["O", 0.9937, 0.2452, 0.2412], ["In", 0.2463, 0.0228, 0.4559], ["In", 0.9255, 0.4589, 0.7344], ["O", 0.2326, 0.2837, 0.1049], ["O", 0.8934, 0.6423, 0.2117], ["O", 0.7029, 0.1573, 0.5108], ["O", 0.5406, 0.903, 0.432], ["O", 0.7244, 0.2785, 0.0046], ["Si", 0.2135, 0.9202, 0.8627], ["O", 0.1139, 0.4421, 0.4504], ["In", 0.5078, 0.2314, 0.8632], ["O", 0.1523, 0.9172, 0.9886], ["Si", 0.4773, 0.8856, 0.552], ["O", 0.2303, 0.0617, 0.8548], ["O", 0.5336, 0.9711, 0.6475], ["Si", 0.1897, 0.5522, 0.4119], ["O", 0.9946, 0.03, 0.8297], ["O", 0.7758, 0.0263, 0.8899], ["O", 0.4938, 0.7561, 0.599], ["Si", 0.9338, 0.5667, 0.098], ["O", 0.5379, 0.1743, 0.301], ["Si", 0.6953, 0.4414, 0.322], ["O", 0.2884, 0.7084, 0.1648], ["O", 0.425, 0.2996, 0.995], ["In", 0.7976, 0.2035, 0.8597], ["O", 0.3042, 0.9355, 0.3], ["In", 0.8675, 0.2824, 0.1197], ["O", 0.1021, 0.881, 0.517], ["O", 0.9209, 0.9499, 0.0246], ["O", 0.5642, 0.0036, 0.156], ["O", 0.6571, 0.7786, 0.7535], ["O", 0.8444, 0.4635, 0.0783], ["In", 0.5232, 0.7494, 0.0283], ["In", 0.6179, 0.9587, 0.8097], ["Si", 0.5114, 0.395, 0.4874], ["In", 0.0411, 0.9957, 0.6521], ["O", 0.5664, 0.5762, 0.6975], ["In", 0.4153, 0.5836, 0.2434], ["O", 0.3053, 0.1825, 0.2948], ["O", 0.0899, 0.469, 0.7664], ["Si", 0.3179, 0.3697, 0.0326], ["O", 0.1218, 0.6491, 0.3413], ["O", 0.8177, 0.3211, 0.7351], ["O", 0.8185, 0.5058, 0.5952], ["Si", 0.3208, 0.715, 0.8627], ["In", 0.93, 0.8038, 0.126], ["O", 0.3379, 0.8943, 0.547], ["O", 0.314, 0.4254, 0.723], ["In", 0.2054, 0.5891, 0.0643], ["O", 0.8066, 0.1059, 0.1772], ["O", 0.183, 0.2596, 0.7887]]}, "structure_after_r2scan": {"lattice_angstrom": [[11.546, -0.204, -0.052], [-0.204, 11.544, -0.326], [-0.052, -0.326, 11.961]], "sites_fractional": [["O", 0.3391, 0.5221, 0.0962], ["O", 0.3873, 0.17, 0.7392], ["O", 0.389, 0.13, 0.4871], ["O", 0.9818, 0.6403, 0.0238], ["O", 0.8378, 0.0501, 0.3911], ["O", 0.8716, 0.0448, 0.6155], ["O", 0.7902, 0.543, 0.8551], ["Si", 0.8468, 0.6027, 0.5178], ["O", 0.4735, 0.5168, 0.5037], ["O", 0.7692, 0.827, 0.1549], ["O", 0.2225, 0.4211, 0.9411], ["O", 0.8455, 0.5211, 0.4005], ["O", 0.3284, 0.8702, 0.851], ["O", 0.3794, 0.8989, 0.0636], ["In", 0.0411, 0.2794, 0.4018], ["O", 0.2048, 0.6825, 0.8903], ["Si", 0.6336, 0.7015, 0.6285], ["In", 0.39, 0.5519, 0.6446], ["O", 0.6564, 0.5257, 0.2722], ["O", 0.4987, 0.7375, 0.2148], ["O", 0.3316, 0.7065, 0.7074], ["Si", 0.2488, 0.1478, 0.7418], ["Si", 0.2709, 0.18, 0.1648], ["In", 0.019, 0.7577, 0.3629], ["Si", 0.4219, 0.1878, 0.3703], ["O", 0.6695, 0.415, 0.4639], ["In", 0.684, 0.4286, 0.7015], ["O", 0.0313, 0.8838, 0.2299], ["O", 0.8683, 0.805, 0.8962], ["In", 0.4749, 0.9203, 0.2805], ["In", 0.712, 0.7029, 0.8739], ["In", 0.6951, 0.4519, 0.983], ["O", 0.9534, 0.6945, 0.5085], ["O", 0.1348, 0.8651, 0.7345], ["Si", 0.8336, 0.1242, 0.5154], ["O", 0.5961, 0.3898, 0.8448], ["In", 0.6991, 0.6724, 0.2022], ["O", 0.0775, 0.502, 0.1499], ["O", 0.4776, 0.3156, 0.3904], ["O", 0.5048, 0.0581, 0.934], ["Si", 0.8874, 0.9429, 0.8955], ["O", 0.9075, 0.244, 0.5073], ["In", 0.5362, 0.1465, 0.6116], ["O", 0.096, 0.1057, 0.3989], ["O", 0.5419, 0.3316, 0.6094], ["In", 0.2107, 0.9014, 0.1442], ["O", 0.6192, 0.847, 0.95], ["O", 0.1615, 0.0879, 0.1344], ["O", 0.9461, 0.2183, 0.9706], ["Si", 0.455, 0.0192, 0.0522], ["In", 0.0705, 0.0991, 0.9773], ["In", 0.6986, 0.153, 0.3257], ["In", 0.2064, 0.764, 0.5908], ["O", 0.7564, 0.3217, 0.2829], ["O", 0.3043, 0.4998, 0.3449], ["O", 0.1881, 0.0833, 0.6314], ["O", 0.6314, 0.1435, 0.7691], ["Si", 0.2084, 0.4013, 0.8029], ["O", 0.647, 0.6242, 0.0324], ["O", 0.7264, 0.6757, 0.53], ["In", 0.9706, 0.0562, 0.2704], ["In", 0.722, 0.972, 0.0695], ["O", 0.4379, 0.6725, 0.8941], ["O", 0.3809, 0.1241, 0.1027], ["O", 0.2323, 0.5902, 0.5475], ["O", 0.989, 0.2318, 0.2366], ["In", 0.2345, 0.0122, 0.4554], ["In", 0.9318, 0.4737, 0.7677], ["O", 0.2445, 0.3024, 0.1153], ["O", 0.9089, 0.6597, 0.225], ["O", 0.6921, 0.151, 0.5111], ["O", 0.5476, 0.908, 0.432], ["O", 0.7183, 0.2748, 0.0054], ["Si", 0.1984, 0.9174, 0.851], ["O", 0.0974, 0.4413, 0.4331], ["In", 0.5052, 0.2367, 0.8714], ["O", 0.1342, 0.9131, 0.9721], ["Si", 0.4788, 0.8753, 0.5421], ["O", 0.2138, 0.0635, 0.8486], ["O", 0.5179, 0.9674, 0.6464], ["Si", 0.1955, 0.5404, 0.4201], ["O", 0.9792, 0.0097, 0.8205], ["O", 0.7656, 0.0144, 0.8915], ["O", 0.5163, 0.7473, 0.5744], ["Si", 0.9546, 0.5571, 0.1322], ["O", 0.5219, 0.1121, 0.311], ["Si", 0.7337, 0.4463, 0.3486], ["O", 0.2332, 0.7259, 0.1425], ["O", 0.4323, 0.3316, 0.998], ["In", 0.7948, 0.2006, 0.8579], ["O", 0.2989, 0.9425, 0.297], ["In", 0.8581, 0.2751, 0.1263], ["O", 0.1008, 0.88, 0.501], ["O", 0.9238, 0.9738, 0.0305], ["O", 0.5608, 0.9899, 0.1377], ["O", 0.6795, 0.7982, 0.7276], ["O", 0.8481, 0.4634, 0.1029], ["In", 0.4937, 0.7465, 0.0402], ["In", 0.5997, 0.9579, 0.8052], ["Si", 0.5338, 0.397, 0.4911], ["In", 0.0297, 0.9813, 0.6427], ["O", 0.5964, 0.588, 0.6975], ["In", 0.334, 0.6305, 0.2451], ["O", 0.3037, 0.1949, 0.2965], ["O", 0.1008, 0.4765, 0.7703], ["Si", 0.3195, 0.3922, 0.0399], ["O", 0.1648, 0.6634, 0.3619], ["O", 0.8269, 0.3253, 0.7466], ["O", 0.8452, 0.5255, 0.6273], ["Si", 0.3254, 0.7262, 0.8413], ["In", 0.936, 0.8007, 0.088], ["O", 0.3384, 0.8745, 0.5261], ["O", 0.3278, 0.4321, 0.7455], ["In", 0.1706, 0.5931, 0.0275], ["O", 0.7908, 0.102, 0.1788], ["O", 0.1787, 0.2621, 0.7811]]}, "run_times": ["r²SCAN and HSE06 on the channel's crystal in our DFT code (8 atoms): 8 s on 16 vCPUs (Intel Xeon).", "melt, quench and vibrations of the glass with PET-MAD, 6 runs (116 atoms): 1,939 to 2,180 s each on 4 vCPUs (AMD EPYC).", "r²SCAN relaxation of the glass in our DFT code, 6 runs (116 atoms): 152 to 757 s each on 16 vCPUs (AMD EPYC, Intel Xeon).", "levels of the glass in our DFT code, once with HSE06 and twice with dielectric-dependent PBE0, 6 runs (116 atoms): 244 to 493 s each on 16 vCPUs (AMD EPYC, Intel Xeon).", "melt and quench of the insulator on the channel with PET-MAD, 10 runs (288 atoms): 584 to 1,911 s each on 16 vCPUs (AMD EPYC, Intel Xeon).", "r²SCAN relaxation of the stack in our DFT code, 10 runs (384 atoms): 197 to 562 s each on 16 vCPUs (AMD EPYC, Intel Xeon)."]}